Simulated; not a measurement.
{"material": "amorphous MgZrO₃ on Ge", "family": "amorphous insulators on silicon, germanium and other cubic channels", "design": {"channel": "Ge", "host": "Mg", "guest": "Zr", "share": 0.5, "nitrogen": 0}, "what": "one periodic stack of amorphous MgZrO₃ and Ge(001), with two interfaces", "formula": "Mg27Zr27Ge88O97", "method": "A stack is periodic, with two abrupt interfaces on Ge(001), and has no native oxide, interlayer, hydrogen or fixed charge. The insulator has just enough extra anions to take the electrons of the faces' cut bonds. The insulator was melted and quenched between the faces by the learned potential PET-MAD, with every mass set to 25 u, under restraints that keep the channel whole, its back bonds free of anions, the anions apart and the film unpolarised. Then r²SCAN relaxed it for up to about eight steps at one k-point, with the channel's inner planes held, and lined up the two sides by the potentials at their atoms. The insulator's edges are medians over 6 cells of the glass alone, which PET-MAD quenched and r²SCAN relaxed. They are from PBE0 with 1/ε∞ of exact exchange, in one snapshot of PET-MAD's zero-point and 300 K vibrations. The channel's edges are HSE06's at r²SCAN's lattice, with the valence edge raised as spin–orbit coupling raises r²SCAN's. The code is our DFT code, but for the channel's lattice and spin–orbit shift and the glass's ε∞, which are VASP's.", "check_against_measurements": {"summary": "This method failed its check, against internal photoemission from one group on 12 channels and photoemission from seven groups on silicon. Between channels, a change in the insulator's conduction edge over the channel's valence edge was 0.68 eV off (root mean square), where 0.5 was allowed and predicting no change gives 0.70. A change of insulator was 0.69 eV off for electrons, against 0.64, and 0.87 for holes, against 0.92. Without silica, both were about twice as far off as predicting no change. Against internal photoemission, the conduction edges of insulators other than silica lay 0.5 eV too low on silicon, on average, and 0.5 eV too high on germanium. Barriers for holes were 0.7 eV too high on average, and Al₂O₃'s and HfO₂'s on silicon 0.9 to 2.3 eV too high. Nine of the alloy channels weren't compared, SiGe among them. The channel's gap, which the barrier for electrons subtracts, is unchecked, as are the density, the permittivity and the bonds.", "properties": {}}, "caveats": ["The potential feels no long-range field, and it sets where the ions near the interface end up, and so the interface's dipole. Melting eight pairs again in r²SCAN moved their mean barriers by up to 0.7 eV, and the standard errors leave that out.", "A stack has a gap if r²SCAN gives it over 0.3 eV at its one k-point. The others are averaged in, and the mean is unsound if they are the majority.", "By our own rule, a cell is partly crystallised if its cations' strongest Bragg peak is over half a perfect crystal's. Glassy ones have 0.15 to 0.4 of it, and some lie between.", "The hybrid's gaps of these glasses can miss those of real films by about 2 eV either way. Silica's is 9.9 eV against a measured 8.9 (Afanas'ev and Stesmans, 2000)."], "this_stack": {"electron_barrier_ev": 2.437, "hole_barrier_ev": 2.908, "r2scan_gap_at_one_k_point_ev": 0.847}, "mean_of_all_stacks": {"electron_barrier_ev": 2.514, "hole_barrier_ev": 2.831, "percent_with_a_gap": 100.0}, "partly_crystallised": false, "strongest_bragg_peak_of_the_cations": 0.198, "mean_atom_of_the_channel_faces": {"bonds_to_insulator_anions": 2.0, "bonds_to_insulator_cations": 0.188, "bonds_along_the_face": 0.0, "share_with_under_four_bonds": 0.0}, "largest_force_left_ev_angstrom": 0.028, "quench_ps": 14.4, "structure_from_learned_potential": {"lattice_angstrom": [[11.361, 0.0, 0.0], [0.0, 11.361, 0.0], [0.0, 0.0, 31.64]], "sites_fractional": [["Ge", 0.0235, 0.0107, 0.4384], ["Ge", 0.2311, 0.2291, 0.4557], ["Ge", 0.0323, 0.5264, 0.4463], ["Ge", 0.2402, 0.7429, 0.4511], ["Ge", 0.5285, 0.0039, 0.4559], ["Ge", 0.7389, 0.2207, 0.4589], ["Ge", 0.5124, 0.5308, 0.4486], ["Ge", 0.7429, 0.7246, 0.4446], ["Ge", 0.1326, 0.3713, 0.4065], ["Ge", 0.3805, 0.1203, 0.4115], ["Ge", 0.1382, 0.8707, 0.3995], ["Ge", 0.3753, 0.6347, 0.4033], ["Ge", 0.628, 0.3716, 0.4118], ["Ge", 0.8733, 0.1306, 0.4049], ["Ge", 0.6308, 0.8741, 0.4051], ["Ge", 0.8826, 0.6177, 0.4007], ["Ge", 0.0007, 0.2547, 0.3605], ["Ge", 0.2597, 0.0045, 0.3597], ["Ge", 0.0007, 0.752, 0.358], ["Ge", 0.2535, 0.4999, 0.3605], ["Ge", 0.5004, 0.2504, 0.3638], ["Ge", 0.7519, 0.0015, 0.36], ["Ge", 0.5022, 0.7549, 0.3592], ["Ge", 0.7483, 0.4926, 0.3607], ["Ge", 0.125, 0.125, 0.3142], ["Ge", 0.375, 0.375, 0.3142], ["Ge", 0.125, 0.625, 0.3142], ["Ge", 0.375, 0.875, 0.3142], ["Ge", 0.625, 0.125, 0.3142], ["Ge", 0.875, 0.375, 0.3142], ["Ge", 0.625, 0.625, 0.3142], ["Ge", 0.875, 0.875, 0.3142], ["Ge", 0.0, 0.0, 0.2693], ["Ge", 0.25, 0.25, 0.2693], ["Ge", 0.0, 0.5, 0.2693], ["Ge", 0.25, 0.75, 0.2693], ["Ge", 0.5, 0.0, 0.2693], ["Ge", 0.75, 0.25, 0.2693], ["Ge", 0.5, 0.5, 0.2693], ["Ge", 0.75, 0.75, 0.2693], ["Ge", 0.125, 0.375, 0.2244], ["Ge", 0.375, 0.125, 0.2244], ["Ge", 0.125, 0.875, 0.2244], ["Ge", 0.375, 0.625, 0.2244], ["Ge", 0.625, 0.375, 0.2244], ["Ge", 0.875, 0.125, 0.2244], ["Ge", 0.625, 0.875, 0.2244], ["Ge", 0.875, 0.625, 0.2244], ["Ge", 0.0, 0.25, 0.1795], ["Ge", 0.25, 0.0, 0.1795], ["Ge", 0.0, 0.75, 0.1795], ["Ge", 0.25, 0.5, 0.1795], ["Ge", 0.5, 0.25, 0.1795], ["Ge", 0.75, 0.0, 0.1795], ["Ge", 0.5, 0.75, 0.1795], ["Ge", 0.75, 0.5, 0.1795], ["Ge", 0.125, 0.125, 0.1346], ["Ge", 0.375, 0.375, 0.1346], ["Ge", 0.125, 0.625, 0.1346], ["Ge", 0.375, 0.875, 0.1346], ["Ge", 0.625, 0.125, 0.1346], ["Ge", 0.875, 0.375, 0.1346], ["Ge", 0.625, 0.625, 0.1346], ["Ge", 0.875, 0.875, 0.1346], ["Ge", 0.0007, 0.9988, 0.0902], ["Ge", 0.2537, 0.2522, 0.0887], ["Ge", 0.0057, 0.499, 0.0846], ["Ge", 0.2535, 0.7474, 0.0903], ["Ge", 0.5081, 0.9953, 0.0934], ["Ge", 0.7453, 0.254, 0.0892], ["Ge", 0.5005, 0.5004, 0.0848], ["Ge", 0.7532, 0.7474, 0.088], ["Ge", 0.1399, 0.3691, 0.0369], ["Ge", 0.4042, 0.1376, 0.0519], ["Ge", 0.1318, 0.8768, 0.0474], ["Ge", 0.3736, 0.6311, 0.0403], ["Ge", 0.6284, 0.374, 0.0376], ["Ge", 0.8746, 0.1267, 0.0482], ["Ge", 0.6221, 0.8726, 0.0465], ["Ge", 0.8821, 0.6375, 0.0386], ["Ge", 0.9822, 0.255, 0.9983], ["Ge", 0.2838, 0.0032, 0.0155], ["Ge", 0.0379, 0.7459, 0.993], ["Ge", 0.2372, 0.5276, 0.9907], ["Ge", 0.5251, 0.2197, 0.9935], ["Ge", 0.7391, 0.0081, 0.0051], ["Ge", 0.4803, 0.7836, 0.9977], ["Ge", 0.7836, 0.4808, 0.9955], ["Mg", 0.2309, 0.3487, 0.6423], ["Mg", 0.5122, 0.2233, 0.5955], ["O", 0.0781, 0.4111, 0.6662], ["Mg", 0.3432, 0.8593, 0.7549], ["O", 0.7793, 0.2353, 0.7882], ["O", 0.2725, 0.2848, 0.505], ["Zr", 0.1686, 0.9922, 0.696], ["O", 0.5528, 0.0122, 0.6767], ["Mg", 0.9699, 0.0262, 0.6203], ["Mg", 0.9024, 0.8624, 0.5324], ["Zr", 0.6313, 0.953, 0.7345], ["O", 0.4125, 0.0329, 0.8903], ["O", 0.2013, 0.5189, 0.7364], ["O", 0.962, 0.6389, 0.8906], ["O", 0.9547, 0.0066, 0.7874], ["O", 0.6902, 0.565, 0.7189], ["O", 0.0576, 0.8547, 0.7147], ["O", 0.9406, 0.024, 0.5587], ["Mg", 0.0545, 0.8527, 0.7789], ["Zr", 0.7144, 0.7793, 0.6207], ["Zr", 0.2778, 0.4857, 0.8819], ["O", 0.9971, 0.4724, 0.7883], ["Zr", 0.3584, 0.4244, 0.7477], ["Zr", 0.5462, 0.9568, 0.8417], ["O", 0.5484, 0.7624, 0.6573], ["O", 0.7923, 0.2598, 0.5097], ["Zr", 0.3732, 0.3969, 0.5426], ["Mg", 0.6819, 0.851, 0.9133], ["O", 0.5134, 0.8129, 0.7396], ["Zr", 0.9625, 0.4828, 0.9181], ["Mg", 0.7092, 0.4182, 0.8868], ["Mg", 0.2377, 0.2817, 0.8218], ["O", 0.1257, 0.9501, 0.6295], ["Zr", 0.9214, 0.3303, 0.8113], ["Zr", 0.826, 0.6669, 0.7369], ["O", 0.5522, 0.3348, 0.7307], ["O", 0.6704, 0.1488, 0.5792], ["O", 0.4336, 0.493, 0.4938], ["Zr", 0.1913, 0.6913, 0.7006], ["O", 0.4331, 0.5781, 0.8667], ["O", 0.2541, 0.4536, 0.8108], ["Zr", 0.0684, 0.0616, 0.8417], ["Mg", 0.4319, 0.9033, 0.649], ["O", 0.7706, 0.4991, 0.941], ["Zr", 0.2933, 0.1475, 0.9077], ["Mg", 0.8902, 0.1305, 0.7465], ["Mg", 0.5522, 0.164, 0.8956], ["O", 0.5345, 0.3465, 0.5538], ["O", 0.2513, 0.0206, 0.7492], ["O", 0.3435, 0.7997, 0.5986], ["O", 0.5289, 0.1542, 0.8323], ["O", 0.7644, 0.5248, 0.5415], ["O", 0.9886, 0.5992, 0.7135], ["O", 0.8807, 0.4008, 0.868], ["Mg", 0.8978, 0.9267, 0.6985], ["O", 0.8212, 0.6739, 0.6603], ["O", 0.925, 0.4024, 0.9854], ["O", 0.1128, 0.8868, 0.8373], ["Zr", 0.8386, 0.6836, 0.8444], ["O", 0.287, 0.8051, 0.4968], ["O", 0.4309, 0.06, 0.583], ["O", 0.2786, 0.8111, 0.8993], ["O", 0.97, 0.4926, 0.4946], ["O", 0.6988, 0.2527, 0.9044], ["O", 0.4512, 0.2217, 0.9447], ["Zr", 0.9722, 0.2591, 0.6662], ["Mg", 0.8209, 0.9749, 0.8277], ["O", 0.215, 0.9855, 0.5563], ["Zr", 0.9451, 0.5476, 0.6505], ["O", 0.0006, 0.078, 0.691], ["O", 0.3069, 0.3078, 0.8793], ["O", 0.5207, 0.1056, 0.7501], ["O", 0.939, 0.1887, 0.9506], ["O", 0.7749, 0.8305, 0.727], ["Mg", 0.2079, 0.9165, 0.9405], ["O", 0.1179, 0.4267, 0.9092], ["O", 0.5857, 0.2346, 0.6533], ["O", 0.0999, 0.6032, 0.9776], ["O", 0.5811, 0.6846, 0.5805], ["O", 0.6734, 0.9691, 0.7968], ["O", 0.6492, 0.124, 0.9807], ["Zr", 0.4642, 0.189, 0.6961], ["O", 0.3563, 0.882, 0.9873], ["O", 0.8126, 0.7441, 0.5708], ["O", 0.1206, 0.1166, 0.4693], ["O", 0.7025, 0.5863, 0.8687], ["O", 0.9839, 0.519, 0.5905], ["O", 0.0627, 0.8226, 0.9461], ["Mg", 0.2805, 0.9288, 0.8542], ["O", 0.3649, 0.2718, 0.778], ["O", 0.3972, 0.9301, 0.8086], ["O", 0.5561, 0.7906, 0.8616], ["O", 0.8029, 0.7543, 0.4944], ["Mg", 0.3679, 0.0979, 0.789], ["O", 0.7642, 0.0616, 0.7087], ["O", 0.0638, 0.2402, 0.8201], ["O", 0.6067, 0.4089, 0.8263], ["O", 0.4707, 0.5605, 0.7662], ["Zr", 0.8026, 0.1179, 0.9174], ["O", 0.8073, 0.8377, 0.8658], ["Zr", 0.7018, 0.0682, 0.6399], ["O", 0.6372, 0.1074, 0.4762], ["O", 0.6371, 0.9323, 0.6014], ["O", 0.8633, 0.1695, 0.6247], ["Mg", 0.6954, 0.3755, 0.5405], ["O", 0.9813, 0.9343, 0.4831], ["O", 0.5445, 0.5255, 0.6557], ["Mg", 0.1099, 0.7548, 0.8874], ["Mg", 0.3614, 0.8995, 0.5398], ["Mg", 0.6616, 0.4138, 0.6815], ["Mg", 0.0471, 0.4366, 0.7284], ["O", 0.9595, 0.7066, 0.7937], ["Mg", 0.5801, 0.0221, 0.5529], ["Zr", 0.2641, 0.1045, 0.6027], ["O", 0.899, 0.0904, 0.8659], ["Zr", 0.4501, 0.6308, 0.6171], ["Zr", 0.1601, 0.8027, 0.5963], ["O", 0.1211, 0.2032, 0.6295], ["O", 0.3569, 0.6256, 0.6848], ["Zr", 0.1366, 0.5912, 0.7966], ["O", 0.7236, 0.6607, 0.7927], ["O", 0.2873, 0.8455, 0.6914], ["O", 0.3331, 0.2742, 0.5961], ["O", 0.7884, 0.9539, 0.9558], ["O", 0.3394, 0.5205, 0.5859], ["O", 0.8299, 0.9279, 0.6411], ["Mg", 0.0814, 0.0244, 0.5225], ["O", 0.5459, 0.7691, 0.9479], ["O", 0.5023, 0.942, 0.5061], ["Zr", 0.5713, 0.5884, 0.8258], ["O", 0.146, 0.0431, 0.8999], ["O", 0.6226, 0.6343, 0.4687], ["O", 0.1148, 0.686, 0.6419], ["O", 0.206, 0.7385, 0.7667], ["Zr", 0.9238, 0.6006, 0.5423], ["O", 0.6576, 0.0176, 0.8901], ["O", 0.2407, 0.0759, 0.9688], ["O", 0.3247, 0.0733, 0.663], ["O", 0.9646, 0.2835, 0.7316], ["Zr", 0.5304, 0.6484, 0.7097], ["Mg", 0.6765, 0.6674, 0.5308], ["Zr", 0.599, 0.2615, 0.7893], ["O", 0.0398, 0.7582, 0.5533], ["Mg", 0.8333, 0.157, 0.5597], ["O", 0.8418, 0.4033, 0.6629], ["O", 0.3374, 0.3252, 0.6923], ["O", 0.2476, 0.1107, 0.8359], ["Mg", 0.4305, 0.7291, 0.9008], ["O", 0.1374, 0.6305, 0.4646], ["O", 0.3186, 0.5308, 0.9436], ["O", 0.1754, 0.6197, 0.8563]]}, "structure_after_r2scan": {"lattice_angstrom": [[11.361, 0.0, 0.0], [0.0, 11.361, 0.0], [0.0, 0.0, 31.64]], "sites_fractional": [["Ge", 0.0142, 0.0084, 0.4376], ["Ge", 0.2203, 0.2262, 0.4534], ["Ge", 0.0242, 0.5261, 0.4458], ["Ge", 0.2344, 0.7414, 0.4504], ["Ge", 0.5185, 0.0041, 0.4538], ["Ge", 0.73, 0.2202, 0.4569], ["Ge", 0.5062, 0.5267, 0.4467], ["Ge", 0.7334, 0.7249, 0.4428], ["Ge", 0.125, 0.3715, 0.4061], ["Ge", 0.373, 0.1202, 0.4106], ["Ge", 0.133, 0.8712, 0.3999], ["Ge", 0.3705, 0.6337, 0.403], ["Ge", 0.6242, 0.3716, 0.4106], ["Ge", 0.8683, 0.1303, 0.4043], ["Ge", 0.624, 0.8746, 0.4041], ["Ge", 0.8772, 0.6195, 0.4006], ["Ge", 0.9981, 0.2527, 0.3595], ["Ge", 0.256, 0.0021, 0.3589], ["Ge", 0.9989, 0.7509, 0.3575], ["Ge", 0.2503, 0.4984, 0.3599], ["Ge", 0.4977, 0.2485, 0.3627], ["Ge", 0.7489, 0.0001, 0.3592], ["Ge", 0.4992, 0.7519, 0.3583], ["Ge", 0.7471, 0.4921, 0.3598], ["Ge", 0.125, 0.125, 0.3142], ["Ge", 0.375, 0.375, 0.3142], ["Ge", 0.125, 0.625, 0.3142], ["Ge", 0.375, 0.875, 0.3142], ["Ge", 0.625, 0.125, 0.3142], ["Ge", 0.875, 0.375, 0.3142], ["Ge", 0.625, 0.625, 0.3142], ["Ge", 0.875, 0.875, 0.3142], ["Ge", 0.0, 0.0, 0.2693], ["Ge", 0.25, 0.25, 0.2693], ["Ge", 0.0, 0.5, 0.2693], ["Ge", 0.25, 0.75, 0.2693], ["Ge", 0.5, 0.0, 0.2693], ["Ge", 0.75, 0.25, 0.2693], ["Ge", 0.5, 0.5, 0.2693], ["Ge", 0.75, 0.75, 0.2693], ["Ge", 0.125, 0.375, 0.2244], ["Ge", 0.375, 0.125, 0.2244], ["Ge", 0.125, 0.875, 0.2244], ["Ge", 0.375, 0.625, 0.2244], ["Ge", 0.625, 0.375, 0.2244], ["Ge", 0.875, 0.125, 0.2244], ["Ge", 0.625, 0.875, 0.2244], ["Ge", 0.875, 0.625, 0.2244], ["Ge", 0.0, 0.25, 0.1795], ["Ge", 0.25, 0.0, 0.1795], ["Ge", 0.0, 0.75, 0.1795], ["Ge", 0.25, 0.5, 0.1795], ["Ge", 0.5, 0.25, 0.1795], ["Ge", 0.75, 0.0, 0.1795], ["Ge", 0.5, 0.75, 0.1795], ["Ge", 0.75, 0.5, 0.1795], ["Ge", 0.125, 0.125, 0.1346], ["Ge", 0.375, 0.375, 0.1346], ["Ge", 0.125, 0.625, 0.1346], ["Ge", 0.375, 0.875, 0.1346], ["Ge", 0.625, 0.125, 0.1346], ["Ge", 0.875, 0.375, 0.1346], ["Ge", 0.625, 0.625, 0.1346], ["Ge", 0.875, 0.875, 0.1346], ["Ge", 0.9984, 0.0004, 0.0905], ["Ge", 0.2495, 0.2546, 0.0886], ["Ge", 0.0033, 0.4978, 0.0845], ["Ge", 0.2518, 0.7476, 0.0905], ["Ge", 0.5051, 0.9975, 0.0936], ["Ge", 0.7443, 0.2524, 0.0889], ["Ge", 0.4999, 0.4991, 0.0864], ["Ge", 0.7522, 0.7474, 0.089], ["Ge", 0.1338, 0.3683, 0.0352], ["Ge", 0.3932, 0.1331, 0.0518], ["Ge", 0.1259, 0.8751, 0.048], ["Ge", 0.373, 0.627, 0.0421], ["Ge", 0.6197, 0.3695, 0.0379], ["Ge", 0.87, 0.1231, 0.0468], ["Ge", 0.6185, 0.8706, 0.0478], ["Ge", 0.8747, 0.6323, 0.0393], ["Ge", 0.9695, 0.2567, 0.997], ["Ge", 0.2782, 0.9951, 0.0151], ["Ge", 0.0276, 0.7419, 0.9965], ["Ge", 0.2368, 0.5279, 0.9922], ["Ge", 0.5121, 0.2147, 0.9938], ["Ge", 0.7288, 0.007, 0.0056], ["Ge", 0.4762, 0.779, 0.0003], ["Ge", 0.7709, 0.479, 0.9967], ["Mg", 0.2034, 0.3374, 0.6435], ["Mg", 0.4892, 0.2179, 0.5954], ["O", 0.0511, 0.4016, 0.6668], ["Mg", 0.3158, 0.8499, 0.7555], ["O", 0.7509, 0.2233, 0.788], ["O", 0.259, 0.2832, 0.5027], ["Zr", 0.1415, 0.9833, 0.6963], ["O", 0.5273, 0.0027, 0.6774], ["Mg", 0.9461, 0.0207, 0.6196], ["Mg", 0.8845, 0.8624, 0.5314], ["Zr", 0.6052, 0.9423, 0.7351], ["O", 0.3892, 0.0247, 0.8911], ["O", 0.1757, 0.5106, 0.737], ["O", 0.9349, 0.6243, 0.8911], ["O", 0.9279, 0.9976, 0.7889], ["O", 0.6641, 0.5556, 0.7188], ["O", 0.0303, 0.8471, 0.715], ["O", 0.9173, 0.0255, 0.5578], ["Mg", 0.027, 0.8436, 0.7797], ["Zr", 0.6918, 0.7725, 0.6201], ["Zr", 0.2545, 0.4797, 0.8823], ["O", 0.9714, 0.4641, 0.7885], ["Zr", 0.3318, 0.4135, 0.7487], ["Zr", 0.5193, 0.9491, 0.843], ["O", 0.5253, 0.7537, 0.6569], ["O", 0.7726, 0.2602, 0.5092], ["Zr", 0.3561, 0.3944, 0.541], ["Mg", 0.6602, 0.8451, 0.9135], ["O", 0.4847, 0.8044, 0.7383], ["Zr", 0.9348, 0.4651, 0.9162], ["Mg", 0.6838, 0.4098, 0.8867], ["Mg", 0.212, 0.2725, 0.8231], ["O", 0.1001, 0.941, 0.6298], ["Zr", 0.896, 0.3182, 0.8086], ["Zr", 0.7993, 0.6572, 0.7373], ["O", 0.5235, 0.3249, 0.7309], ["O", 0.6468, 0.1403, 0.58], ["O", 0.4331, 0.4845, 0.4928], ["Zr", 0.1655, 0.6816, 0.7006], ["O", 0.408, 0.5735, 0.8658], ["O", 0.2278, 0.4443, 0.8118], ["Zr", 0.0424, 0.0531, 0.8425], ["Mg", 0.4049, 0.8911, 0.6525], ["O", 0.7512, 0.4864, 0.9419], ["Zr", 0.2694, 0.1387, 0.9082], ["Mg", 0.863, 0.1184, 0.7469], ["Mg", 0.5283, 0.1568, 0.8956], ["O", 0.5147, 0.3408, 0.5547], ["O", 0.226, 0.0125, 0.7491], ["O", 0.3205, 0.7944, 0.5995], ["O", 0.5022, 0.1451, 0.8327], ["O", 0.742, 0.5261, 0.5371], ["O", 0.9616, 0.5905, 0.7132], ["O", 0.8546, 0.3882, 0.866], ["Mg", 0.8715, 0.9168, 0.6979], ["O", 0.7953, 0.6652, 0.6592], ["O", 0.9148, 0.4065, 0.9875], ["O", 0.0873, 0.8783, 0.8385], ["Zr", 0.8128, 0.673, 0.8448], ["O", 0.2763, 0.7988, 0.4976], ["O", 0.406, 0.057, 0.5804], ["O", 0.2518, 0.8037, 0.9022], ["O", 0.962, 0.4979, 0.4947], ["O", 0.6725, 0.2469, 0.9046], ["O", 0.4339, 0.2141, 0.9459], ["Zr", 0.9452, 0.2504, 0.6673], ["Mg", 0.7924, 0.9686, 0.8294], ["O", 0.1899, 0.9836, 0.5561], ["Zr", 0.918, 0.5384, 0.6503], ["O", 0.9747, 0.0709, 0.6922], ["O", 0.2808, 0.3005, 0.8808], ["O", 0.4941, 0.0965, 0.7505], ["O", 0.9176, 0.2013, 0.9485], ["O", 0.7485, 0.8201, 0.7268], ["Mg", 0.1727, 0.9127, 0.9411], ["O", 0.0979, 0.4274, 0.9125], ["O", 0.5593, 0.2252, 0.6538], ["O", 0.1048, 0.6095, 0.9835], ["O", 0.5602, 0.6792, 0.5792], ["O", 0.646, 0.9576, 0.7975], ["O", 0.6389, 0.1233, 0.9815], ["Zr", 0.4378, 0.1789, 0.6964], ["O", 0.356, 0.8776, 0.9889], ["O", 0.7895, 0.7438, 0.5695], ["O", 0.1094, 0.1156, 0.4681], ["O", 0.6757, 0.5762, 0.8689], ["O", 0.9556, 0.5135, 0.5901], ["O", 0.0336, 0.8128, 0.9477], ["Mg", 0.2552, 0.9162, 0.8554], ["O", 0.3399, 0.2621, 0.7795], ["O", 0.3711, 0.9191, 0.8094], ["O", 0.5312, 0.7891, 0.8661], ["O", 0.7887, 0.7552, 0.4932], ["Mg", 0.341, 0.0876, 0.7898], ["O", 0.7381, 0.0506, 0.7091], ["O", 0.0384, 0.2301, 0.8197], ["O", 0.5795, 0.3984, 0.8257], ["O", 0.4441, 0.5507, 0.7656], ["Zr", 0.7793, 0.116, 0.9181], ["O", 0.7849, 0.8275, 0.8662], ["Zr", 0.6758, 0.0597, 0.6405], ["O", 0.6287, 0.1064, 0.4722], ["O", 0.6102, 0.9251, 0.6026], ["O", 0.838, 0.1624, 0.6259], ["Mg", 0.6678, 0.3796, 0.5346], ["O", 0.9689, 0.934, 0.4825], ["O", 0.5179, 0.5181, 0.6549], ["Mg", 0.0833, 0.7427, 0.8894], ["Mg", 0.3402, 0.9042, 0.5389], ["Mg", 0.634, 0.4055, 0.6812], ["Mg", 0.0212, 0.4295, 0.7287], ["O", 0.9333, 0.6965, 0.7942], ["Mg", 0.5579, 0.0149, 0.5539], ["Zr", 0.2411, 0.0994, 0.6027], ["O", 0.8748, 0.0834, 0.8671], ["Zr", 0.4281, 0.6273, 0.6154], ["Zr", 0.138, 0.795, 0.5967], ["O", 0.0944, 0.1928, 0.6298], ["O", 0.3308, 0.6177, 0.6844], ["Zr", 0.1103, 0.5832, 0.7972], ["O", 0.6973, 0.6508, 0.7932], ["O", 0.2599, 0.8366, 0.6919], ["O", 0.307, 0.2706, 0.5959], ["O", 0.7721, 0.953, 0.9557], ["O", 0.3205, 0.5222, 0.5817], ["O", 0.8062, 0.9209, 0.6405], ["Mg", 0.0593, 0.0303, 0.5223], ["O", 0.5336, 0.7569, 0.9498], ["O", 0.4855, 0.9455, 0.5041], ["Zr", 0.5456, 0.5744, 0.825], ["O", 0.1186, 0.0385, 0.9015], ["O", 0.6104, 0.6375, 0.4657], ["O", 0.091, 0.6777, 0.6418], ["O", 0.1778, 0.7301, 0.767], ["Zr", 0.9018, 0.5998, 0.5419], ["O", 0.6378, 0.0125, 0.89], ["O", 0.2245, 0.0639, 0.9691], ["O", 0.3006, 0.0637, 0.6625], ["O", 0.935, 0.2763, 0.7334], ["Zr", 0.5031, 0.6384, 0.7088], ["Mg", 0.656, 0.6711, 0.5288], ["Zr", 0.5715, 0.2497, 0.7891], ["O", 0.0182, 0.7545, 0.553], ["Mg", 0.8079, 0.1578, 0.5605], ["O", 0.8156, 0.3943, 0.6632], ["O", 0.3078, 0.3126, 0.6938], ["O", 0.2229, 0.1012, 0.8373], ["Mg", 0.4072, 0.7194, 0.9042], ["O", 0.1353, 0.6251, 0.4618], ["O", 0.308, 0.532, 0.943], ["O", 0.1507, 0.6127, 0.8566]]}, "definitions": "The barrier for holes is the channel's valence edge less the insulator's, and that for electrons is the insulator's conduction edge less the channel's. By our own rule, the glass's valence edge passes over one filled level for every 20 anions, which in oxides usually puts it 0.2 to 0.7 eV under the highest, and with nitrogen can put it further. Its conduction edge passes over up to as many empty levels that are spread over fewer than ten atoms.", "run_times": ["r²SCAN and HSE06 on the channel's crystal in our DFT code (8 atoms): 44 s on 16 vCPUs (Intel Xeon).", "melt, quench and vibrations of the glass with PET-MAD, 6 runs (110 atoms): 1,913 to 2,056 s each on 4 vCPUs (AMD EPYC).", "r²SCAN relaxation of the glass in our DFT code, 6 runs (110 atoms): 125 to 583 s each on 16 vCPUs (AMD EPYC).", "levels of the glass in our DFT code, once with HSE06 and twice with dielectric-dependent PBE0, 6 runs (110 atoms): 225 to 669 s each on 16 vCPUs (AMD EPYC).", "melt and quench of the insulator on the channel with PET-MAD, 10 runs (239 atoms): 632 to 1,253 s each on 16 vCPUs (AMD EPYC, Intel Xeon).", "r²SCAN relaxation of the stack in our DFT code, 10 runs (239 atoms): 244 to 863 s each on 16 vCPUs (AMD EPYC, Intel Xeon)."]}